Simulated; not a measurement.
{"case": "C in place of Si at the interface of SiO₂ on Si(111), abrupt model", "method": "The results below are calculated by density functional theory, and not measured. Each follows the name of its functional. The learned potential PET-MAD relaxed 276 starting structures. From its lowest, r²SCAN in our DFT code (PAW, 500 eV, Gaussian smearing of 0.1 eV) relaxed 14 to 0.02 eV/Å on a shifted 3×3 k-mesh, and gave the listed sites' values on 6×6. The slab has a dipole correction. Its two ends are held, at the distance that PET-MAD's relaxation or else the clean cell gave, unless r²SCAN's stress across it was over 0.3 GPa and so reset that. HSE06, also in our DFT code, ran on the whole cell at r²SCAN's structures. Its value is its difference from r²SCAN on 3×3, added to r²SCAN's. Taking that on 2×2 instead moves the energies and shifts that are given by up to 0.01 eV. For the lower density, only each region's lowest site, and any undistorted rival of a distorted one, were relaxed again by r²SCAN in a wider cell, with spin where they had it and values on 3×3. The meshes leave a change of under about 0.03 eV between the densities unresolved. A site has spin only where a moment is given. Nothing has spin–orbit coupling.", "check_against_measurements": "This method failed its check against measurements: at Si/SiO₂, r²SCAN missed six segregation energies from silicon's interior by 0.46 eV (root mean square), binding all five donors and acceptors 0.4 to 0.5 eV too weakly, and HSE06 did no better. Four energies that involve the oxide's interior put the dopant 2.5 to 4.6 eV too high there, and five potential steps missed measured changes in the band offset, mostly at unknown densities of dopant, by 1.06 eV, against 0.64 eV for guessing no change. No measurement tested the offsets themselves, which site is lowest, or any interface but SiO₂ on Si and on SiC.", "numerical_checks": "In 13 cases at insulators, r²SCAN single points in VASP came within 0.06 eV of our DFT code's for one segregation energy each and any shift, and a finer k-mesh moved those by up to 0.03 eV. A longer search found one lower site for that energy, of N by 0.18 eV, and a form of Se in Si that only a dense sheet can take.", "limits": "This is one ordered interface at 0 K, with one dopant atom in each cell. It has no steps, dislocations, vacancies, clusters or second phases, which can dominate a real sample, and nothing tests whether so much of the dopant would dissolve.", "interface": "Calculated figures here are r²SCAN's, unless another method is named. The slab has 30 Å of Si(111), at r²SCAN's lattice constant (a = 5.444 Å), under 14 Å of SiO₂. The oxide is one small network of SiO₄ tetrahedra, of about 2.4 g/cm³ on average, which stands in for the glass but repeats with the cell. The middle of its widest cage is about 2.8 Å from the nearest atom. No bond dangles, and hydrogen closes both outer faces. The cell has four Si atoms that bond both to O and to the semiconductor, with which they are counted. They lie in one plane, and each has one O neighbour. It is from 256 networks that were annealed by switching bonds under a model of springs. Of the denser ones with this bonding, the learned potential PET-MAD picked and annealed four of low energy, and r²SCAN's energies chose among those. A real interface has many local structures, and this is only one. It was relaxed in r²SCAN with its top free, and its outer atoms at both ends are held from then on. Two dozen coolings of 3 ps with PET-MAD, which began at 700 to 1900 K, reached no lower structure (by more than 0.015 eV, once r²SCAN had relaxed the nearest).", "definitions": "The segregation energy is that of the cell with C on the lowest site found at the interface, less that with it on the lowest found in one side's interior, both in place of Si. It is negative where the dopant prefers the interface, which reaches from about 4.3 Å under the boundary to 2.9 Å over it. The boundary is the height at which Si, below, meets SiO₂. The energies in sites count from that lowest site at the interface. Every cell is neutral and has one dopant, so in an interior too the dopants form a sheet. Its carriers can pass to the other side, 1 to 2 nm away, so that reference isn't a bulk crystal's at a set Fermi level. The shift, or potential step, is the rise that the dopant gives to the bands of SiO₂ against those of Si, from the electrostatic potential at each side's deep atoms. C was also tried in place of O or as an interstitial, with DFT only where the potential put that near the lowest. Sites that replace different atoms are compared at the chemical potentials that the crystals Si and SiO₂ set, which is the oxygen-poor limit, with silica or germania in the quartz form.", "dopant_density_in_1e14_per_cm2": 1.95, "segregation_energy_eV": {"from the interior of Si": {"r2SCAN": -0.89, "HSE06": -0.88}, "from the interior of SiO₂": {"r2SCAN": null, "HSE06": null}}, "potential_step_eV": {"r2SCAN": -0.21, "HSE06": -0.2}, "lowest_site_at_the_interface": {"relaxed_in": "r2SCAN", "place": "the second atomic layer of Si", "sort": "in place of Si", "height_over_the_boundary_A": -1.6, "neighbours": "4 Si at 1.96 to 2.07 Å", "replaces_atom": 5}, "partition_energy_eV": {"inside SiO₂ less inside Si": {"r2SCAN": null, "HSE06": null}}, "at_a_lower_density_in_r2SCAN": {"dopant_density_in_1e14_per_cm2": 0.49, "segregation_energy_eV": {"from the interior of Si": -0.98, "from the interior of SiO₂": null}, "potential_step_eV": -0.05, "neighbours_at_the_interface": "4 Si at 1.97 to 2.01 Å"}, "sites": [{"relaxed_in": "r2SCAN", "place": "the interior of Si", "sort": "in place of Si", "height_over_the_boundary_A": -14.2, "neighbours": "4 Si at 1.98 to 2.08 Å", "replaces_atom": 37, "counts_as_the_interface": false, "energy_eV": {"r2SCAN": 0.89, "HSE06": 0.88}}, {"relaxed_in": "r2SCAN", "place": "the sixth atomic layer of Si", "sort": "in place of Si", "height_over_the_boundary_A": -7.9, "neighbours": "4 Si at 1.97 to 2.08 Å", "replaces_atom": 21, "counts_as_the_interface": false, "energy_eV": {"r2SCAN": 0.79}}, {"relaxed_in": "r2SCAN", "place": "the third atomic layer of Si", "sort": "in place of Si", "height_over_the_boundary_A": -4.0, "neighbours": "4 Si at 1.95 to 2.07 Å", "replaces_atom": 9, "counts_as_the_interface": true, "energy_eV": {"r2SCAN": 0.64}, "potential_step_eV": {"r2SCAN": 0.02}}, {"relaxed_in": "r2SCAN", "place": "the second atomic layer of Si", "sort": "in place of Si", "height_over_the_boundary_A": -1.6, "neighbours": "4 Si at 1.96 to 2.07 Å", "replaces_atom": 5, "counts_as_the_interface": true, "energy_eV": {"r2SCAN": 0.0, "HSE06": 0.0}, "potential_step_eV": {"r2SCAN": -0.21, "HSE06": -0.2}}, {"relaxed_in": "r2SCAN", "place": "the second atomic layer of Si", "sort": "in place of Si", "height_over_the_boundary_A": -1.6, "neighbours": "4 Si at 1.98 to 2.09 Å", "replaces_atom": 6, "counts_as_the_interface": true, "energy_eV": {"r2SCAN": 0.36}, "potential_step_eV": {"r2SCAN": -0.12}}, {"relaxed_in": "r2SCAN", "place": "the second atomic layer of Si", "sort": "in place of Si", "height_over_the_boundary_A": -1.6, "neighbours": "4 Si at 1.98 to 2.08 Å", "replaces_atom": 8, "counts_as_the_interface": true, "energy_eV": {"r2SCAN": 0.18}, "potential_step_eV": {"r2SCAN": -0.25}}, {"relaxed_in": "r2SCAN", "place": "the first atomic layer of Si", "sort": "in place of Si", "height_over_the_boundary_A": -0.9, "neighbours": "1 O at 1.42 Å and 3 Si at 2.08 to 2.11 Å", "replaces_atom": 1, "counts_as_the_interface": true, "energy_eV": {"r2SCAN": 2.55}, "potential_step_eV": {"r2SCAN": -0.15}}, {"relaxed_in": "r2SCAN", "place": "the interior of SiO₂", "sort": "in place of Si", "height_over_the_boundary_A": 6.7, "neighbours": "4 O at 1.37 to 1.41 Å", "replaces_atom": 99, "counts_as_the_interface": false, "energy_eV": {"r2SCAN": 5.53}}, {"relaxed_in": "r2SCAN", "place": "the interior of SiO₂", "sort": "as an interstitial", "height_over_the_boundary_A": 7.6, "neighbours": "1 O at 1.23 Å and 2 Si at 1.90 to 1.91 Å", "largest_move_of_another_atom_A": 1.9, "counts_as_the_interface": false, "energy_eV": {"r2SCAN": 3.58}}, {"relaxed_in": "r2SCAN", "place": "the interior of SiO₂", "sort": "in place of Si", "height_over_the_boundary_A": 8.4, "neighbours": "4 O at 1.37 to 1.40 Å", "replaces_atom": 92, "counts_as_the_interface": false, "energy_eV": {"r2SCAN": 5.51, "HSE06": 5.1}}], "change_in_an_electrons_potential_energy": {"about": "In r²SCAN, with the dopant on that lowest site: the median over the other atoms in slices of 4 Å, against the deep atoms of Si.", "height_over_the_boundary_A": [-29, -26, -22, -18, -14, -11, -6, -2, 2, 6, 10, 13], "eV": [0.0, 0.0, 0.0, 0.0, 0.0, 0.01, 0.02, -0.15, -0.22, -0.21, -0.2, -0.2]}, "why_null": ["For r²SCAN's segregation energy from SiO₂, HSE06's segregation energy from SiO₂, r²SCAN's partition energy, HSE06's partition energy and the lower density's energy from SiO₂: such values for the interior of SiO₂ missed measurements by 2.5 eV or more, so the calculated energies in the oxide are given only in sites."], "structures": {"about": "Cartesian positions in Å, both relaxed in r²SCAN. The doped one has the lowest site at the interface, and began from PET-MAD's relaxed structure. Atoms count from 1.", "cell": [[7.6995, 0.0, 0.0], [-3.8497, 6.668, 0.0], [0.0, 0.0, 59.3645]], "boundary_z": 37.83, "held_atoms": [73, 74, 75, 76, 77, 78, 79, 80, 81, 82, 83, 84, 85, 87, 95, 97, 102, 103, 104, 105, 106, 133, 135, 136, 137], "clean": ["Si -0.003 0.026 36.989", "Si 1.909 3.301 36.971", "Si -1.857 3.451 37.050", "Si -0.095 6.568 37.022", "Si 0.038 4.425 36.076", "Si 3.847 4.451 36.265", "Si 5.708 1.147 36.424", "Si 1.915 1.099 36.168", "Si 0.008 4.441 33.764", "Si 3.843 4.448 33.896", "Si 5.740 1.131 33.997", "Si 1.921 1.112 33.829", "Si 3.852 2.231 33.096", "Si 1.938 5.596 33.103", "Si -1.942 5.554 33.063", "Si -0.036 2.196 33.088", "Si 3.852 2.227 30.738", "Si 1.931 5.580 30.741", "Si -1.939 5.557 30.711", "Si -0.023 2.209 30.729", "Si 7.694 0.002 29.917", "Si 1.913 3.341 29.978", "Si 5.767 3.334 29.932", "Si 3.845 0.005 29.950", "Si 7.693 0.003 27.568", "Si 1.916 3.339 27.609", "Si 5.768 3.335 27.578", "Si 3.845 0.004 27.591", "Si -0.004 4.449 26.805", "Si 3.838 4.444 26.799", "Si 5.766 1.114 26.792", "Si 1.921 1.120 26.804", "Si -0.004 4.448 24.446", "Si 3.841 4.445 24.442", "Si 5.767 1.114 24.437", "Si 1.921 1.117 24.445", "Si 3.843 2.225 23.651", "Si 1.918 5.559 23.653", "Si -1.931 5.560 23.663", "Si -0.005 2.226 23.657", "Si 3.845 2.225 21.294", "Si 1.920 5.558 21.296", "Si -1.930 5.559 21.303", "Si -0.004 2.225 21.299", "Si -0.004 0.002 20.513", "Si 1.919 3.336 20.510", "Si -1.929 3.337 20.513", "Si 3.844 0.002 20.512", "Si -0.003 0.002 18.155", "Si 1.921 3.336 18.153", "Si -1.928 3.336 18.155", "Si 3.845 0.001 18.154", "Si -0.004 4.447 17.367", "Si 3.846 4.447 17.368", "Si 5.771 1.113 17.369", "Si 1.921 1.113 17.367", "Si -0.003 4.447 15.009", "Si 3.847 4.447 15.010", "Si 5.772 1.113 15.011", "Si 1.922 1.113 15.010", "Si 3.847 2.224 14.224", "Si 1.922 5.558 14.224", "Si -1.928 5.558 14.223", "Si -0.003 2.224 14.224", "Si 3.848 2.223 11.867", "Si 1.923 5.558 11.867", "Si -1.927 5.557 11.866", "Si -0.002 2.223 11.867", "Si 7.698 0.001 11.080", "Si 1.923 3.335 11.080", "Si 5.773 3.335 11.080", "Si 3.848 0.001 11.080", "Si 0.000 0.000 8.728", "Si 1.925 3.334 8.728", "Si -1.925 3.334 8.728", "Si 3.850 0.000 8.728", "Si 0.000 4.445 7.942", "Si 3.850 4.445 7.942", "Si 5.775 1.111 7.942", "Si 1.925 1.111 7.942", "H 0.000 4.445 6.457", "H 3.850 4.445 6.457", "H 5.775 1.111 6.457", "H 1.925 1.111 6.457", "Si 2.287 1.168 51.659", "Si 2.491 3.436 44.731", "Si 1.581 5.508 50.801", "Si 3.311 1.171 46.487", "Si -0.495 3.458 43.922", "Si 3.984 6.159 40.111", "Si -1.504 6.296 43.937", "Si 6.313 1.844 46.240", "Si -1.431 3.344 48.886", "Si 3.271 2.044 42.216", "Si -0.104 3.111 51.699", "Si 1.782 3.826 40.104", "Si 3.868 3.603 50.452", "Si -0.815 6.386 49.168", "Si 3.232 6.323 44.504", "Si -0.975 5.029 39.561", "Si 6.200 1.301 42.102", "H -1.187 3.105 52.683", "H 4.755 4.374 51.335", "H 2.774 0.407 52.812", "H 2.295 6.449 51.670", "O 2.065 0.166 50.391", "O 0.715 6.342 49.714", "O -0.356 0.714 45.705", "O -2.202 5.630 40.468", "O 1.002 3.012 44.299", "O 2.234 2.674 41.144", "O 4.702 1.626 41.550", "O -0.373 6.230 38.627", "O 2.866 2.672 46.100", "O 1.775 3.212 38.610", "O 2.524 5.002 45.069", "O -0.909 2.472 47.642", "O 3.476 3.057 43.483", "O 0.186 0.079 38.617", "O 0.293 4.436 40.406", "O 2.616 4.533 50.013", "O 2.847 0.781 47.976", "O -1.190 4.918 48.621", "O -3.062 5.897 43.852", "O -1.621 3.825 38.657", "O -0.893 2.714 42.561", "O -0.567 5.029 43.649", "O 2.921 4.956 40.202", "O 2.675 0.153 45.421", "O 4.912 1.086 46.415", "O 6.100 0.307 43.385", "O -1.481 3.035 45.142", "O 0.621 4.569 51.729", "O 2.603 0.710 42.792", "O 3.382 2.294 51.261", "O 0.907 1.902 52.067", "O -0.637 2.844 50.195", "O 4.677 3.134 49.123", "O 7.243 0.670 41.044"], "doped": ["Si 0.041 0.015 37.052", "Si 1.702 3.427 36.958", "Si -1.646 3.512 37.043", "Si -0.048 6.344 37.004", "C 0.022 4.426 36.282", "Si 3.866 4.449 36.377", "Si 5.770 1.110 36.478", "Si 1.939 1.099 36.269", "Si 0.013 4.434 34.320", "Si 3.857 4.456 34.039", "Si 5.768 1.116 34.110", "Si 1.928 1.102 33.961", "Si 3.866 2.230 33.264", "Si 1.888 5.547 33.361", "Si -1.871 5.516 33.322", "Si -0.017 2.262 33.343", "Si 3.865 2.225 30.922", "Si 1.906 5.551 30.995", "Si -1.892 5.532 30.965", "Si -0.008 2.248 30.981", "Si 7.705 -0.002 30.243", "Si 1.924 3.338 30.182", "Si 5.784 3.333 30.139", "Si 3.857 -0.003 30.161", "Si 7.705 0.000 27.867", "Si 1.926 3.338 27.825", "Si 5.784 3.335 27.795", "Si 3.857 -0.002 27.811", "Si 0.009 4.447 27.022", "Si 3.851 4.454 27.045", "Si 5.788 1.105 27.039", "Si 1.924 1.111 27.051", "Si 0.008 4.447 24.670", "Si 3.853 4.451 24.687", "Si 5.786 1.108 24.682", "Si 1.926 1.111 24.691", "Si 3.855 2.224 23.910", "Si 1.932 5.558 23.888", "Si -1.921 5.559 23.898", "Si 0.007 2.222 23.893", "Si 3.855 2.224 21.549", "Si 1.932 5.558 21.534", "Si -1.920 5.559 21.541", "Si 0.006 2.223 21.537", "Si 0.006 0.001 20.750", "Si 1.932 3.334 20.755", "Si -1.921 3.335 20.758", "Si 3.854 0.003 20.757", "Si 0.005 0.001 18.395", "Si 1.931 3.334 18.398", "Si -1.921 3.335 18.400", "Si 3.854 0.002 18.399", "Si 0.004 4.447 17.616", "Si 3.854 4.446 17.612", "Si 5.778 1.113 17.613", "Si 1.929 1.113 17.611", "Si 0.003 4.446 15.258", "Si 3.853 4.446 15.256", "Si 5.778 1.112 15.256", "Si 1.929 1.112 15.255", "Si 3.853 2.224 14.470", "Si 1.927 5.558 14.472", "Si -1.922 5.557 14.471", "Si 0.003 2.224 14.471", "Si 3.852 2.223 12.114", "Si 1.926 5.557 12.115", "Si -1.923 5.557 12.115", "Si 0.002 2.223 12.115", "Si 7.701 0.001 11.330", "Si 1.926 3.335 11.329", "Si 5.776 3.335 11.329", "Si 3.851 0.001 11.329", "Si 0.000 0.000 8.978", "Si 1.925 3.334 8.978", "Si -1.925 3.334 8.978", "Si 3.850 0.000 8.978", "Si 0.000 4.445 8.192", "Si 3.850 4.445 8.192", "Si 5.775 1.111 8.192", "Si 1.925 1.111 8.192", "H 0.000 4.445 6.707", "H 3.850 4.445 6.707", "H 5.775 1.111 6.707", "H 1.925 1.111 6.707", "Si 2.287 1.168 51.659", "Si 2.476 3.409 44.703", "Si 1.581 5.508 50.801", "Si 3.305 1.138 46.477", "Si -0.519 3.430 43.910", "Si 4.002 6.119 40.144", "Si -1.525 6.268 43.937", "Si 6.306 1.824 46.248", "Si -1.433 3.341 48.886", "Si 3.254 2.007 42.190", "Si -0.104 3.111 51.699", "Si 1.764 3.821 40.117", "Si 3.868 3.603 50.452", "Si -0.817 6.383 49.167", "Si 3.213 6.298 44.527", "Si -0.925 4.989 39.612", "Si 6.177 1.249 42.128", "H -1.187 3.105 52.683", "H 4.755 4.374 51.335", "H 2.774 0.407 52.812", "H 2.295 6.449 51.670", "O 2.065 0.166 50.391", "O 0.713 6.341 49.713", "O -0.362 0.686 45.728", "O -2.178 5.587 40.477", "O 0.983 2.993 44.278", "O 2.240 2.607 41.076", "O 4.687 1.561 41.548", "O -0.294 6.130 38.625", "O 2.860 2.628 46.059", "O 1.584 3.323 38.591", "O 2.515 4.967 45.080", "O -0.915 2.465 47.643", "O 3.445 3.053 43.434", "O 0.203 0.109 38.685", "O 0.313 4.455 40.535", "O 2.616 4.533 50.013", "O 2.836 0.772 47.971", "O -1.190 4.914 48.622", "O -3.086 5.881 43.860", "O -1.497 3.778 38.671", "O -0.927 2.675 42.559", "O -0.602 4.998 43.627", "O 2.960 4.894 40.185", "O 2.678 0.101 45.424", "O 4.907 1.062 46.425", "O 6.059 0.288 43.432", "O -1.492 3.006 45.141", "O 0.621 4.569 51.729", "O 2.573 0.694 42.800", "O 3.382 2.294 51.261", "O 0.907 1.902 52.067", "O -0.637 2.844 50.195", "O 4.675 3.132 49.123", "O 7.242 0.585 41.118"]}, "run_times": ["r²SCAN relaxation in our DFT code, 26 runs (139 to 140 atoms): 63 to 340 s each on 16 vCPUs (AMD EPYC, Intel Xeon).", "search of the dopant's sites with the learned potential PET-MAD (139 atoms): 787 s on 16 vCPUs (AMD EPYC).", "r²SCAN single point in our DFT code, 22 runs (2 to 140 atoms): 4 to 273 s each on 16 vCPUs (AMD EPYC, Intel Xeon).", "HSE06 single point in our DFT code, 8 runs (139 atoms): 59 to 135 s each on 16 vCPUs (AMD EPYC, Intel Xeon).", "r²SCAN relaxation in our DFT code, 4 runs (556 atoms): 221 to 810 s each on 32 vCPUs (AMD EPYC).", "r²SCAN single point in our DFT code, 4 runs (556 atoms): 184 to 1,052 s each on 32 vCPUs (AMD EPYC).", "r²SCAN band edges of a bulk crystal in our DFT code, 2 runs (2 atoms): 4 to 5 s each on 16 vCPUs (AMD EPYC).", "HSE06 band edges of a bulk crystal in our DFT code (2 atoms): 6 s on 16 vCPUs (AMD EPYC)."]}